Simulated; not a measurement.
{"formula": "Sr2SiO4", "space_group": "Pnma", "property": "surface energy and band edges", "of": {"face": "(1 0 0)", "termination": "Sr, with O at 0.21 Å, 2 O at 0.30 Å, Si at 0.88 Å and Sr2O2 at 2.44 Å beneath it as cut"}, "method": {"name": "r²SCAN on a slab, with HSE06 for the band edges that are marked so", "program": "dft", "known_error": "In our tests on ten faces, ionisation energies were on average 0.4 eV off in HSE06 and 0.8 in r²SCAN, and up to 1.1 and 1.7 too low (MgO), and seven faces' affinities 0.3 and 0.4 eV off on average, and up to 0.9 and 1.2; the surface energy is untested."}, "notes": ["The band edges are the crystal's own, and leave out the face's states in the gap.", "The cut isn't flat, but goes round some atoms.", "The cut breaks 40.0 Sr–O (2.51 to 3.15 Å) bonds per nm², for the two new faces together.", "The slab is bare and stoichiometric. A learned potential (PET-OMat) chose its cut and starting positions, from which r²SCAN relaxed it, with its middle held. A reconstruction may have been missed.", "The remaining notes are on the crystal's structure and ground state.", "A real form can lie above another if it is made at high pressure or temperature. DFT can also misrank two forms, as r²SCAN puts rutile above anatase, and hcp Co above bcc.", "The gap in r²SCAN is typically 20 to 30% too narrow, by our tests."], "caution": "Some of these results are doubtful; see the notes after them.", "values": {"surface_energy_J_per_m2": 1.09, "ionisation_energy_eV": 5.59, "electron_affinity_eV": 0.26, "ionisation_energy_hse06_eV": 6.33, "electron_affinity_hse06_eV": 0.09, "gap_at_face_eV": 3.49, "filled_surface_states_above_valence_top_eV": 0.73, "empty_surface_states_below_conduction_bottom_eV": 1.11, "tensile_surface_stress_averaged_over_directions_N_per_m": 0.3, "outer_atoms_move_out_from_slab_middle_A": {"Sr": -0.04}}, "structure": {"cell": {"a": 7.076, "b": 5.601, "c": 9.82}, "sites": [["Sr", "4c", 0.0038, 0.25, 0.1965], ["Sr", "4c", 0.3449, 0.25, 0.9253], ["Si", "4c", 0.2788, 0.25, 0.5795], ["O", "4c", 0.0072, 0.25, 0.9259], ["O", "4c", 0.1844, 0.25, 0.426], ["O", "8d", 0.1982, 0.012, 0.6549]], "relaxed_in": "r²SCAN", "starting_structure": "a calculated one from the Materials Project", "slab": {"atoms": 84, "thickness_A": 21.2, "surface_cell": {"a": 5.6, "b": 9.82, "gamma": 90.0}}}, "ground_state": {"method": "r²SCAN", "program": "dft", "energy_above_hull_meV_per_atom": 6, "magnetic_order": "none"}, "notes_on_the_results": {"notes": ["Relaxed in a learned potential, the crystal itself gains a little by distorting, which may have lowered this surface energy by up to 0.05 J/m².", "The lowest of the face's empty states lies only 1.37 eV under the vacuum level, and so may reach well outside the face.", "Another cut of this face gives 1.11 J/m².", "The remaining notes are on the crystal's structure and ground state.", "The crystal lies 6 meV per atom above another structure of this formula, one from the Materials Project in space group P2_1/c."]}, "run_times": {"this_property": ["The learned potential PET-OMat, first guess at the structure, which DFT may not use (28 atoms): 10 s on 4 vCPUs (Intel Xeon).", "The learned potential PET-OMat, screening and relaxations of candidate slabs, 3 runs (at most 128 atoms): from 4.9 min (1 face) to 20 min (13 faces) on 16 vCPUs (AMD EPYC), summing to 32 min.", "r²SCAN relaxation in a fixed cell, 8 runs (cell with vacuum): from 92 s (56 atoms, 9 k-points, 4 steps) to 6.5 min (84 atoms, 6 k-points, 8 steps) on 16 vCPUs (AMD EPYC), summing to 27 min.", "r²SCAN single point, 10 runs (cell with vacuum): from 17 s (56 atoms, 6 k-points) to 78 s (84 atoms, 12 k-points) on 16 vCPUs (AMD EPYC), summing to 7.0 min.", "r²SCAN single point, 5 runs: from 12 s (28 atoms, 36 k-points) to 84 s (56 atoms, 6 k-points, cell with vacuum) on 4 vCPUs (AMD EPYC), summing to 3.2 min.", "r²SCAN single point with band energies, 4 runs (84 atoms, cell with vacuum): from 1.8 min (9 k-points, bands at 14 k-points) to 4.4 min (12 k-points, bands at 22 k-points) on 16 vCPUs (AMD EPYC), summing to 12 min.", "r²SCAN single point with band energies, 2 runs (28 atoms, bands at 1 k-point): 10 s (18 k-points) and 11 s (24 k-points) on 4 vCPUs (AMD EPYC).", "HSE06 single point with band energies (28 atoms, 18 k-points, bands at 1 k-point): 87 s on 16 vCPUs (AMD EPYC).", "HSE06 single point, 4 runs (56 atoms, cell with vacuum): from 7.3 min (6 k-points) to 12 min (4 k-points) on 16 vCPUs (AMD EPYC), summing to 39 min.", "Together these used 32 vCPU-hours.", "These runs were for 4 cuts of its faces together."]}}